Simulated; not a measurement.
{"formula": "GeSeS", "space_group": "P2_1/c", "property": "point defect", "of": {"defect": "N on S's site"}, "method": {"name": "HSE06 supercell at one k-point, with the atoms held where r²SCAN+rVV10 left them after a search in PBEsol, and corrected for its size", "program": "VASP 6.6.1, with our DFT code for the band gap and the permittivities, and pydefect 0.10.1 for the correction", "known_error": "Only two deep acceptors' levels were checked, which were 0.06 and 0.13 eV deeper than measured."}, "notes": ["Charges from +1 to −1 were calculated, in a supercell of 48 atoms whose images lie 11.5 Å apart. There, at one mean-value k-point, away from Γ, VASP relaxed twelve defect structures with PBEsol, and then, with r²SCAN+rVV10, the best at each charge that the defect held. A relaxation stops, often at its first step in the second functional, once it is predicted to gain under 4 meV more in the first or 8 meV in the second, and that gain is counted. One that runs out of steps may have up to 50 meV left. The size correction (after Kumagai and Oba) uses a static permittivity of 5.7 to 8.2 by axis.", "Only the nearest neighbours are listed, so longer bonds may be left out.", "The remaining notes are on the crystal's structure and ground state.", "The gap in r²SCAN+rVV10 is typically 20 to 30% too narrow, by our tests."], "caution": "Some of these results are doubtful; see the notes after them.", "values": {"host_band_gap_eV": 2.61, "stable_charges": [1, 0, -1], "transition_levels": [{"charges": "+1/0", "above_valence_band_eV": 0.52, "below_conduction_band_eV": 2.1}, {"charges": "0/-1", "above_valence_band_eV": 0.97, "below_conduction_band_eV": 1.64}]}, "structure": {"cell": {"a": 6.207, "b": 8.434, "c": 5.989, "beta": 99.86}, "sites": [["Ge", "4e", 0.1269, 0.1388, 0.1275], ["Se", "4e", 0.2529, 0.6076, 0.5073], ["S", "4e", 0.2533, 0.1385, 0.4985]], "relaxed_in": "r²SCAN+rVV10", "starting_structure": "a calculated one, made by putting other elements into a structure from the Materials Project or the Crystallography Open Database and relaxing it with the learned potential PET-OMat"}, "ground_state": {"method": "r²SCAN+rVV10", "program": "our DFT code", "energy_above_hull_meV_per_atom": 7, "magnetic_order": "none"}, "notes_on_the_results": {"notes": ["VASP then ran HSE06 on three of the defect's structures and on the perfect cell, with the atoms held. Those are the states that were stable in r²SCAN or might become so, and the hybrid hasn't tested any other charge. The valence-band top is the perfect cell's highest level, moved by r²SCAN's step from its k-point to the true top, and the gap of 2.6 eV is HSE06's by our DFT code.", "As the Fermi level rises through the gap, the defect's charge goes from +1 to 0, then −1. (+1/0) lies 0.52 eV above the valence-band top and 2.10 eV below the conduction-band bottom. (0/−1) lies 0.97 eV above the valence-band top and 1.64 eV below the conduction-band bottom.", "Counting from the valence-band top, the study from r²SCAN+rVV10's energies, in the same gap, has (+1/0) at 0.40 eV; (0/−1) at 0.90 eV.", "At a charge of −1, it has 2 Ge at 1.79 Å, where S had 2 Ge at 2.23 Å, and lies 0.3 Å off the site. At a charge of 0, with one unpaired electron and 75% of the atoms' spin on one N, it has 2 Ge at 1.85 Å, where S had 2 Ge at 2.23 Å, and lies 0.5 Å off the site. At a charge of +1, it has 1 Se at 1.88 Å and 2 Ge at 1.91 to 1.95 Å, where S had 2 Ge at 2.23 Å, and lies 0.5 Å off the site, and one Se atom has moved 1.9 Å towards the defect's site.", "HSE06 often makes so wide a gap too narrow, by a few tenths of an eV or, in the widest, by over 2 eV, so levels may lie further from one edge or both than is given, and one just inside the true gap may be missed."]}, "run_times": {"this_property": ["Our DFT code, r²SCAN single point, 2 runs (12 atoms): 9 s (36 k-points) and 17 s (126 k-points) on 4 vCPUs (AMD EPYC).", "Our DFT code, r²SCAN single point with band energies, 2 runs (12 atoms, 36 k-points): 8 s (bands at 56 k-points) and 12 s (bands at 95 k-points) on 16 vCPUs (AMD EPYC).", "Our DFT code, r²SCAN single point with band energies, 3 runs (12 atoms): from 13 s (36 k-points, bands at 30 k-points) to 17 s (60 k-points, bands at 4 k-points) on 4 vCPUs (AMD EPYC), summing to 46 s.", "Our DFT code, HSE06 single point with band energies (12 atoms, 45 k-points, bands at 6 k-points): 2.6 min on 16 vCPUs (AMD EPYC).", "Our DFT code, r²SCAN DFPT Γ-point phonons, permittivity and Born charges with their ground state (12 atoms, 60 k-points, further k-points of its own for the field's response): 53 s on 16 vCPUs (AMD EPYC).", "pydefect, finite-size charge corrections, 13 runs: 2 to 3 s each on 4 vCPUs (AMD EPYC), summing to 30 s.", "Its runs, timed or not, include those on the perfect crystal, and the semilocal search for the defect's structures."]}}